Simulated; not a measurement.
{"formula": "AgScSe2", "space_group": "P-3m1", "property": "point defect", "of": {"defect": "Ni on Sc's site"}, "method": {"name": "HSE06 supercell at one k-point, with the atoms held where r²SCAN left them after a search in PBEsol, and corrected for its size", "program": "VASP 6.6.1, with our DFT code for the band gap and the permittivities, and pydefect 0.10.1 for the correction", "known_error": "Twelve levels of V to Ni in five semiconductors, none an oxide or halide, lay 0.2 eV too near the valence band on average and up to 0.75."}, "notes": ["Charges from +1 to −3 were calculated, in a supercell of 48 atoms whose images lie 10.2 Å apart. There, at one mean-value k-point, away from Γ, VASP relaxed 27 defect structures with PBEsol, and then, with r²SCAN, the best at each charge that the defect held. A relaxation stops, often at its first step in the second functional, once it is predicted to gain under 4 meV more in the first or 8 meV in the second, and that gain is counted. One that runs out of steps may have up to 50 meV left. The size correction (after Kumagai and Oba) uses a static permittivity of 16 to 27 by axis.", "VASP then ran HSE06 on five of the defect's structures and on the perfect cell, with the atoms held. Those are the states that were stable in r²SCAN or might become so, with any other spin that lay lowest in PBEsol but that neither of the two could hold, and the hybrid hasn't tested any other charge. The valence-band top is the perfect cell's highest level, moved by r²SCAN's step from its k-point to the true top, and the gap of 1.5 eV is HSE06's by our DFT code.", "Where Ni has a partly filled d or f shell, its levels are less sure, since its structures and spins come from semilocal functionals, and a hybrid too can misplace such a shell.", "Only the nearest neighbours are listed, so longer bonds may be left out.", "The remaining notes are on the crystal's structure and ground state.", "r²SCAN puts Cu's and Ag's filled d levels too high, so such a compound's gap is typically 0.6 to 1.1 eV too narrow, and can close."], "caution": "Some of these results are doubtful; see the notes after them.", "values": {"host_band_gap_eV": 1.52, "stable_charges": [0, -1], "further_charges_may_be_stable": true, "transition_levels": [{"charges": "0/-1", "above_valence_band_eV": null, "below_conduction_band_eV": null}]}, "structure": {"cell": {"a": 3.896, "c": 6.627}, "sites": [["Ag", "1a", 0, 0, 0], ["Sc", "1b", 0, 0, 0.5], ["Se", "2d", "1/3", "2/3", 0.2683]], "relaxed_in": "r²SCAN", "starting_structure": "a calculated one from the Materials Project"}, "ground_state": {"method": "r²SCAN", "program": "our DFT code", "energy_above_hull_meV_per_atom": 0, "magnetic_order": "none"}, "notes_on_the_results": {"notes": ["As the Fermi level rises through the gap, the defect's charge goes from 0 to −1. (0/−1) isn't settled: at a charge of 0, a further hole may well be held like the one before it, but this method can't show by how much. It isn't known whether the defect can turn positive.", "Counting from the valence-band top, the study from r²SCAN's energies, in the same gap, has (+1/−1) unsettled at 0.08 eV; (−1/−3) at 1.43 eV. Not all of that study's levels are settled.", "At a charge of −1, with two unpaired electrons and 81% of the atoms' spin on one Ni, it has 6 Se at 2.65 Å and 2 Ag at 3.31 Å, where Sc had 6 Se at 2.72 Å and 2 Ag at 3.31 Å.", "These further numbers aren't settled. By HSE06's own states, at +1, 0, −1, −2 and −3, (0/−1) lies 0.06 eV inside the valence band. The energy of so spread a hole depends on the cell. At its one k-point, the perfect crystal's highest filled level lies 0.38 eV below the valence-band top, and the hole gains up to 0.13 eV by exchange with itself."]}, "run_times": {"this_property": ["Our DFT code, r²SCAN single point (4 atoms, 144 k-points): 5 s on 4 vCPUs (AMD EPYC).", "Our DFT code, HSE06 single point with band energies (4 atoms, 196 k-points, bands at 3 k-points): 34 s on 16 vCPUs (AMD EPYC).", "Our DFT code, r²SCAN single point with band energies (4 atoms, 243 k-points, bands at 4 k-points): 5 s on 4 vCPUs (AMD EPYC).", "Our DFT code, r²SCAN DFPT Γ-point phonons, permittivity and Born charges with their ground state (4 atoms, 196 k-points, 405-point k-mesh for the density and further k-points of its own for the field's response): 72 s on 4 vCPUs (AMD EPYC).", "pydefect, finite-size charge corrections, 31 runs: 2 to 3 s each on 4 vCPUs (AMD EPYC), summing to 79 s.", "Its runs, timed or not, include those on the perfect crystal, and the semilocal search for the defect's structures."]}}